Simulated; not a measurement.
{"formula": "ZrRuP", "space_group": "P-62m", "property": "a calculation that gave no result", "of": {"calculation": "a search for hops corrected by DFT", "settings": {"ion": "P", "by": "interstitial", "directions": 1}}, "method": {"name": "a search for hops corrected by DFT, for the crystal as relaxed in r²SCAN", "program": "UPET 0.3.1, and the DFT code"}, "notes": ["The remaining notes are on the crystal's structure and ground state.", "A real form can lie above another if it is made at high pressure or temperature. DFT can also misrank two forms, as r²SCAN puts rutile above anatase, and hcp Co above bcc."], "caution": "The crystal's structure or ground state is in some doubt; see the notes after the results.", "structure": {"cell": {"a": 6.443, "c": 3.811}, "sites": [["Zr", "3f", 0.4165, 0, 0], ["Ru", "3g", 0.7552, 0, 0.5], ["P", "1a", 0, 0, 0], ["P", "2d", "1/3", "2/3", 0.5]], "relaxed_in": "r²SCAN", "starting_structure": "a calculated one from the Materials Project"}, "ground_state": {"method": "r²SCAN", "program": "dft", "energy_above_hull_meV_per_atom": 17, "magnetic_order": "none"}, "notes_on_the_results": {"notes": ["No barrier is given for interstitial P, since DFT didn't settle the saddle in 10 steps from the learned potential's structure. The search ran in the learned potential PET-OMat, in a supercell of 54 atoms that repeats every 10.0 Å, with the crystal's lattice held. The interstitial is neutral, since the crystal is a metal. As the potential relaxes it in this supercell, without DFT, the interstitial can rest in several forms. Form A is a pair of P atoms 2.11 Å apart that share one P1 site. Form B, which is 2.17 eV higher, is a pair of P atoms 1.93 Å apart that share one P1 site. Form C, which is 2.42 eV higher, is a pair of P atoms 2.04 Å apart that share one P2 site. Form D, which is 2.48 eV higher, is at (0.18, 0.66, 0.00), with 2 Zr at 2.30 to 2.34 Å, 2 Ru at 2.35 Å and 2 P at 2.35 Å. In r²SCAN, form A is the lowest, and form B is 1.95 eV higher and form C is 2.36 eV higher. Energies are counted from the interstitial's lowest form, and the potential's values, in the same supercell, are in brackets. Those values, all of the potential's other figures below and the lengths of the hops come from structures that the potential relaxed and DFT didn't. The interstitial's hops calculated in r²SCAN are one from form B to form B, in which 3 atoms move, but not in step, by 1.95, 1.02 and 0.91 Å, with its saddle at 2.14 eV (2.78); one from form D to form D, of 2.06 Å along ⟨1 −1 0⟩, at 2.30 eV (2.52); one from form D to form D, of 1.61 Å in the ab plane, at 2.68 eV (2.79); one from form A to form C, in which 3 atoms move together, by 2.22, 1.09 and 0.82 Å, at 2.81 eV (2.70); one from form C to form C, in which 3 atoms move together, by 1.91, 0.82 and 0.82 Å, at 3.33 eV (2.75); one from form C to form C, in which 2 atoms move together, by 1.42 and 0.92 Å, at 3.37 eV (2.82). DFT's steps broke off before they had settled the saddle at 3.37 eV and the saddle at 3.33 eV, so each of those energies is only the last step's, and is no result. The potential's own energies, on structures that it relaxed and DFT didn't, give 2.70 eV in this supercell. Taken as they stand, DFT's give a path along c at 2.14 eV. That figure comes from a run that broke down, so it is no result. Within one search, any second potential only recalculates the energies, with no atom moved, and its figures aren't given here.", "The remaining notes are on the crystal's structure and ground state.", "The crystal lies 17 meV per atom above another structure of this formula, one from the Materials Project in space group Pnma."]}, "run_times": {"this_calculation": ["The learned potential PET-MAD, relaxations and nudged elastic bands for an interstitial's hops, then single points of the smaller cell in PET-OMat (55 atoms, at least 7 paths, minima and saddles relaxed again with 325 atoms): 4.0 h on 16 vCPUs (AMD EPYC).", "The learned potential PET-OMat, relaxations and nudged elastic bands for an interstitial's hops, then single points of the smaller cell in PET-MAD (55 atoms, at least 14 paths, minima and saddles relaxed again with 325 atoms): 56 min on 16 vCPUs (AMD EPYC).", "The learned potential PET-OMat, finite-difference Hessian to precondition DFT's steps, 9 runs (55 atoms): 26 to 36 s each on 4 vCPUs, summing to 4.7 min.", "r²SCAN single point, 52 runs (55 atoms, 80 k-points): 39 s to 3.8 min each on 16 vCPUs, summing to 80 min.", "Together these used 101 vCPU-hours."]}}